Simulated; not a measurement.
{"formula": "Rb3KIn2Br6", "space_group": "C2/m", "property": "band gap", "method": {"name": "HSE06, without phonons or spin–orbit coupling, but for the values that name the coupling", "program": "dft", "known_error": "In our tests on 31 oxides and halides of Zn, Cd, Ga, In, Ge, Sn or Sb, HSE06's gap was nearly always narrower than the measured one, by 0.55 eV on average."}, "notes": ["HSE06's band edges were sought on its k-mesh, at points where the ground state's bands lie at or near their edges, and where its own levels pointed to a narrower gap. So a place that symmetry doesn't fix is usually taken from those bands, and is only rough.", "Coordinates of k are in the reciprocal axes of the conventional cell."], "structure": {"cell": {"a": 20.605, "b": 4.746, "c": 9.475, "beta": 102.57}, "sites": [["Rb", "2a", 0, 0, 0], ["Rb", "4i", 0.3316, 0, 0.6706], ["K", "2c", 0, 0, 0.5], ["In", "4i", 0.3347, 0, 0.1705], ["Br", "4i", 0.1627, 0, 0.5831], ["Br", "4i", 0.1681, 0, 0.074], ["Br", "4i", 0.4981, 0, 0.2579]], "relaxed_in": "r²SCAN+rVV10", "starting_structure": "a calculated one from the Alexandria database"}, "values": {"band_gap_eV": 3.64, "gap_type": "indirect, but nearly direct", "valence_top_at": "near k = (0.27, 0.44, 0.4)", "conduction_bottom_at": "zone-boundary point k = (1, 0, −0.5)", "least_direct_gap_eV": 3.67, "least_direct_gap_at": "zone-boundary point k = (1, 0, −0.5)", "band_gap_with_spin_orbit_eV": 3.61}, "ground_state": {"method": "r²SCAN+rVV10", "program": "dft", "energy_above_hull_meV_per_atom": 40, "band_gap_eV": 3.12, "magnetic_order": "none"}, "notes_on_the_results": {"notes": ["The gap with spin–orbit coupling is HSE06's, less the 0.03 eV that the coupling takes from the gap in r²SCAN on this structure."]}, "run_times": {"this_property": ["HSE06 single point with band energies (12 atoms, 15 k-points, bands at 8 k-points): 25 s on 16 vCPUs (Intel Xeon).", "r²SCAN single point, 2 runs (12 atoms): 8 s (25 k-points) and 25 s (96 k-points) on 4 vCPUs (Intel Xeon).", "r²SCAN single point with band energies, 2 runs (12 atoms, 25 k-points): 9 s (bands at 76 k-points) and 9 s (bands at 52 k-points) on 16 vCPUs (Intel Xeon).", "r²SCAN+SOC single point with band energies (12 atoms, 25 k-points, with a search for the band edges over many further k-points): 10 s on 16 vCPUs (Intel Xeon).", "Together these used 16 vCPU-minutes.", "Of these, the runs added for a study of the band edges with spin–orbit coupling (methods run: r²SCAN, r²SCAN+SOC) used 9.7 vCPU-minutes.", "A calculation may also rest on runs that weren't added for it."]}}